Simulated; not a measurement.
{"formula": "Mg2ZnO3", "space_group": "Cmc2_1", "property": "band gap under pressure", "method": {"name": "r²SCAN, from cells of slightly less and more volume with the shape and atoms relaxed, at 0 K", "program": "dft", "known_error": "In our tests of r²SCAN on nine mostly stiff crystals without moments, the gap's dE/d ln V was on average 1.0 eV from the measured one and its dE/dP 7 meV per GPa, though a soft crystal's error per GPa can be many times that."}, "notes": ["The remaining notes are on the crystal's structure and ground state.", "The gap in r²SCAN is typically 20 to 30% too narrow, by our tests."], "caution": "The crystal's structure or ground state is in some doubt; see the notes after the results.", "values": {"gap_slope_with_pressure_meV_per_GPa": 30.1, "gap_slope_with_log_volume_eV": -3.97, "least_direct_gap_slope_with_log_volume_eV": -3.97, "hydrostatic_bulk_modulus_GPa": 132}, "structure": {"cell": {"a": 9.781, "b": 5.645, "c": 5.131}, "sites": [["Mg", "8b", 0.1663, 0.168, 0], ["Zn", "4a", 0, 0.3324, 0.4979], ["O", "4a", 0, 0.3329, 0.8865], ["O", "8b", 0.1677, 0.1648, 0.3856]], "relaxed_in": "r²SCAN", "starting_structure": "a calculated one from the Alexandria database"}, "ground_state": {"method": "r²SCAN", "program": "dft", "energy_above_hull_meV_per_atom": 72, "band_gap_eV": 3.18, "magnetic_order": "none"}, "notes_on_the_results": {"notes": ["With 2% less and more volume (steps of 0.02 in ln V), and the shape and atoms relaxed, the pressure changes by +2.74 and −2.53 GPa, which is a bulk modulus of 132 GPa. Each 1% of volume changes a by 0.28%, b by 0.28% and c by 0.44%.", "The r²SCAN gap changes by +80 meV when squeezed and by −79 meV when stretched, so dE/d ln V is −3.97 eV and dE/dP is 30.1 meV per GPa.", "The gap stays direct, so the least direct gap has nearly the same slope.", "The remaining notes are on the crystal's structure and ground state.", "Another structure of this formula, one from the Materials Project in space group P-3m1, lies 38 meV per atom below the crystal."]}, "run_times": {"this_property": ["r²SCAN relaxation in a fixed cell, 8 runs (12 atoms, 256 k-points): from 6 s (1 step) to 18 s (4 steps) on 16 vCPUs (AMD EPYC), summing to 96 s.", "r²SCAN single point with band energies, 3 runs (12 atoms, 72 k-points, bands at 50 k-points): 13 to 16 s each on 4 vCPUs (AMD EPYC), summing to 42 s.", "Together these used 28 vCPU-minutes."]}}